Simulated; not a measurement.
{"material": "amorphous In₅₆Al₁₈Sn₁₅Si₁₁ oxide", "family": "amorphous oxide semiconductors", "design": {"base": "In", "second": "Al", "second_percent": 18, "third": "Sn", "third_percent": 15, "fourth": "Si", "fourth_percent": 11}, "nominal_atomic_percent": {"Al": 6.84, "In": 21.29, "O": 61.98, "Si": 4.18, "Sn": 5.7}, "method": "One cell of this glass, which learned potentials quenched from the melt and DFT then relaxed. One cell's values scatter about the glass's. Springs kept the hot anions from pairing. So fast a quench leaves more disorder than a real glass has, and the composition may really crystallise or unmix. VASP then calculated the cells in r²SCAN+rVV10 at one k-point, without spin. A cell counts as relaxed if no force is over 0.15 eV/Å. A learned potential proposes how the ions follow a strain or a field, and directions in which it slides are pinned. That can leave one cell's modulus a fifth too high. The moduli are Voigt's averages, an upper bound. Neighbours are counted within 1.32 times the cation's usual distance to its three nearest anions, and their means are over the cations. The mean bond length averages each kind of bond's median. The formation energy is from the elements' crystals and molecules, whose runs had their own cutoff and k-meshes, with no correction. The electrons' responses are plain r²SCAN's. ε∞ is from our DFT code, by perturbation theory on a 3×3×3 mesh, with the cells as VASP had relaxed them. The ions' part of κ is VASP's, with Born charges from a finite field at one k-point. The spectrum is VASP's, of independent electrons on a 3×3×3 mesh, with the empty bands raised by HSE06's shift. Tauc's line is fitted where α is 30,000 to 200,000 per cm, and no gap is given where it ends well below the cells' lowest transitions. The index is at 633 nm, from our DFT code's ε∞, with that spectrum's dispersion.", "check_against_measurements": {"summary": "Against measurements on dense films and bulk glasses of oxides and oxynitrides, this method's mean error, and its root-mean-square error in a change, were: density 1% low and 5% (45 cases); Young's modulus 18% low and 21% (29 cases); index 1% high and 3% (34 cases); dielectric constant κ 3% low and 37% (76 cases); Tauc gap 13% low and 23% (31 cases, and 1 with no value). Over amorphous materials of all sorts, they were 1% high and 2% for 50 bond lengths, and 1% high and 13% for 53 coordination numbers. No formation energy or thermal conductivity was compared. Those cases had ε∞ from VASP's finite field at one k-point, so the index and κ with our DFT code's ε∞ haven't been compared with measurements.", "properties": {"density": {"bar": "met", "least_change_taken_as_resolved": "12%"}, "Young's modulus": {"bar": "missed, with an error in a change of 21% (23% among films), against a bar of 11% and 64% for predicting no change", "least_change_taken_as_resolved": "26%"}, "refractive index": {"bar": "missed, with an error in a change of 4.1% among films, against a bar of 3.5% and 19% for predicting no change", "least_change_taken_as_resolved": "7%"}, "dielectric constant κ": {"bar": "missed, with an error in a change of 37% (45% among films), against a bar of 15% and 90% for predicting no change", "least_change_taken_as_resolved": "57%"}, "mean bond length": {"bar": "missed, with an error in a change of 2.7% among films, against a bar of 2% and 22% for predicting no change", "least_change_taken_as_resolved": "4%"}, "mean coordination number": {"bar": "missed, with an error in a change of 13% (15% among films), against a bar of 10% and 69% for predicting no change", "least_change_taken_as_resolved": "17%"}}}, "atoms_in_the_cell": {"Al": 6, "In": 22, "O": 62, "Si": 4, "Sn": 6}, "density_g_per_cm3": 5.825, "youngs_modulus_gpa": 109.679, "mean_coordination": 5.263, "mean_bond_length_angstrom": 2.043, "formation_energy_ev_per_atom": -2.138, "static_dielectric_constant": 12.463, "refractive_index": 2.0, "bulk_modulus_gpa": 105.018, "shear_modulus_gpa": 41.359, "electronic_dielectric_constant": 3.834, "hse06_gap_between_levels_at_gamma_ev": 2.519, "failures": [], "structure_from_the_learned_potential": {"cubic_cell_side_angstrom": 10.896, "positions_angstrom": {"Al": [[4.672, 2.568, 7.805], [10.236, 8.614, 5.138], [6.967, 5.159, 7.496], [6.374, 10.794, 1.977], [4.858, 4.381, 5.541], [10.624, 3.192, 6.129]], "In": [[7.408, 5.324, 2.987], [1.132, 10.676, 2.921], [9.965, 3.148, 2.577], [1.139, 0.778, 8.28], [1.872, 6.254, 5.676], [9.818, 6.208, 7.4], [4.858, 7.762, 2.235], [3.806, 1.598, 2.098], [1.077, 2.262, 0.385], [3.191, 10.039, 10.859], [2.713, 1.575, 5.585], [4.256, 6.155, 8.381], [9.483, 0.407, 0.473], [6.847, 7.955, 5.598], [9.382, 9.963, 7.84], [2.252, 6.813, 0.498], [1.282, 8.398, 8.093], [4.23, 10.457, 7.514], [9.422, 3.51, 9.415], [10.131, 7.648, 10.635], [1.485, 4.526, 8.597], [9.184, 0.625, 4.417]], "O": [[0.3, 6.667, 1.399], [5.236, 10.099, 9.518], [9.6, 9.277, 1.055], [3.856, 8.14, 0.399], [9.863, 2.679, 0.432], [10.38, 0.093, 9.517], [2.304, 6.49, 7.912], [0.92, 1.968, 6.5], [2.847, 8.087, 5.847], [4.326, 2.791, 5.991], [9.5, 5.229, 2.865], [0.483, 10.006, 7.118], [7.621, 5.12, 9.181], [6.15, 7.5, 9.243], [8.082, 1.927, 9.018], [5.331, 2.525, 9.65], [5.796, 1.484, 2.958], [6.445, 8.982, 1.558], [7.332, 0.62, 0.606], [5.92, 1.047, 7.645], [6.331, 3.566, 7.186], [3.237, 1.378, 7.779], [5.804, 8.951, 7.219], [9.185, 3.512, 7.179], [0.681, 2.679, 9.217], [2.274, 4.867, 10.597], [3.204, 6.421, 2.314], [3.331, 4.943, 4.777], [0.992, 5.776, 3.785], [10.023, 2.693, 4.585], [2.636, 9.935, 8.815], [3.678, 10.513, 5.512], [0.156, 7.416, 6.15], [7.753, 3.247, 2.626], [10.19, 0.989, 2.427], [0.575, 4.732, 6.581], [2.373, 1.45, 3.561], [7.342, 7.276, 3.677], [6.014, 4.081, 4.213], [5.376, 5.79, 6.659], [10.472, 5.341, 9.218], [2.677, 9.261, 3.343], [7.942, 6.214, 6.522], [7.376, 1.904, 4.949], [1.14, 3.56, 2.096], [1.542, 0.13, 0.918], [8.386, 6.938, 0.723], [7.78, 10.375, 3.191], [3.623, 4.017, 8.402], [9.992, 7.724, 3.531], [8.996, 0.677, 6.551], [8.68, 8.922, 5.912], [6.025, 5.975, 1.607], [1.21, 8.072, 10.167], [10.764, 10.119, 4.435], [4.985, 8.438, 4.308], [7.637, 9.887, 9.05], [4.065, 3.693, 1.846], [9.844, 7.983, 8.585], [4.666, 10.84, 1.297], [3.082, 1.991, 0.048], [4.97, 5.455, 10.182]], "Si": [[6.681, 2.629, 3.693], [6.295, 9.038, 8.788], [3.493, 9.061, 4.724], [10.664, 6.365, 2.885]], "Sn": [[6.518, 0.894, 9.707], [7.676, 2.063, 6.978], [3.98, 3.746, 10.596], [8.257, 8.545, 2.337], [6.789, 6.211, 10.673], [2.596, 4.662, 2.901]]}}, "structure_relaxed_by_dft": {"cubic_cell_side_angstrom": 10.869, "positions_angstrom": {"Al": [[4.654, 2.562, 7.781], [10.201, 8.588, 5.111], [6.956, 5.147, 7.473], [6.346, 10.76, 1.98], [4.864, 4.364, 5.559], [10.586, 3.193, 6.114]], "In": [[7.385, 5.301, 2.998], [1.113, 10.646, 2.908], [9.937, 3.136, 2.571], [1.136, 0.787, 8.262], [1.873, 6.246, 5.662], [9.8, 6.197, 7.372], [4.842, 7.74, 2.214], [3.776, 1.577, 2.078], [1.072, 2.27, 0.376], [3.177, 9.989, 10.823], [2.695, 1.573, 5.561], [4.249, 6.175, 8.369], [9.452, 0.41, 0.47], [6.822, 7.938, 5.584], [9.368, 9.942, 7.821], [2.25, 6.779, 0.487], [1.282, 8.384, 8.077], [4.223, 10.429, 7.484], [9.394, 3.517, 9.399], [10.11, 7.635, 10.608], [1.486, 4.512, 8.567], [9.146, 0.617, 4.41]], "O": [[0.299, 6.627, 1.382], [5.224, 10.086, 9.504], [9.587, 9.257, 1.057], [3.866, 8.089, 0.358], [9.819, 2.69, 0.439], [10.362, 0.095, 9.499], [2.295, 6.479, 7.898], [0.915, 1.979, 6.485], [2.86, 8.078, 5.84], [4.318, 2.763, 5.962], [9.473, 5.206, 2.871], [0.495, 9.995, 7.097], [7.598, 5.092, 9.159], [6.157, 7.486, 9.241], [8.065, 1.928, 9.002], [5.329, 2.531, 9.624], [5.758, 1.463, 2.953], [6.434, 8.952, 1.537], [7.309, 0.628, 0.622], [5.906, 1.052, 7.628], [6.295, 3.567, 7.144], [3.226, 1.374, 7.767], [5.792, 8.923, 7.214], [9.142, 3.53, 7.159], [0.663, 2.682, 9.189], [2.263, 4.832, 10.573], [3.202, 6.398, 2.311], [3.335, 4.924, 4.785], [0.997, 5.756, 3.781], [9.96, 2.69, 4.581], [2.652, 9.886, 8.779], [3.689, 10.506, 5.475], [0.16, 7.409, 6.126], [7.723, 3.214, 2.614], [10.16, 0.98, 2.42], [0.57, 4.727, 6.561], [2.347, 1.443, 3.544], [7.335, 7.25, 3.679], [6.005, 4.07, 4.216], [5.367, 5.792, 6.655], [10.451, 5.344, 9.198], [2.665, 9.231, 3.322], [7.924, 6.208, 6.498], [7.328, 1.87, 4.946], [1.143, 3.547, 2.097], [1.553, 0.138, 0.915], [8.372, 6.914, 0.72], [7.752, 10.34, 3.185], [3.624, 4.019, 8.365], [9.973, 7.704, 3.514], [8.988, 0.69, 6.55], [8.651, 8.914, 5.89], [6.012, 5.95, 1.613], [1.214, 8.071, 10.151], [10.736, 10.096, 4.43], [4.986, 8.425, 4.286], [7.626, 9.887, 9.04], [4.067, 3.671, 1.839], [9.799, 7.967, 8.563], [4.644, 10.784, 1.296], [3.079, 1.98, 0.016], [4.959, 5.442, 10.16]], "Si": [[6.647, 2.608, 3.685], [6.288, 9.025, 8.786], [3.495, 9.049, 4.702], [10.642, 6.338, 2.875]], "Sn": [[6.5, 0.901, 9.699], [7.651, 2.06, 6.964], [3.978, 3.737, 10.571], [8.237, 8.513, 2.328], [6.774, 6.183, 10.656], [2.607, 4.639, 2.907]]}}, "run_times": ["r²SCAN response to a field in our DFT code, 4 runs (97 to 100 atoms): 27 to 31 s each on one H100."]}